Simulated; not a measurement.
{"formula": "Na4Pu3WN8", "space_group": "C2/m", "property": "magnetic ground state among collinear orders", "method": {"name": "r²SCAN", "program": "dft", "known_error": "On compounds of Ce, Yb and the actinides in our tests, it told rightly whether a magnet has a net moment or is an antiferromagnet in 29 of 41, and gave moments to 30 of 43 that have no magnetic order."}, "notes": ["The moments are spins alone, and a site's is that within a sphere whose radius is about 0.4 of its atom's shortest bond.", "A label such as Pu1 counts that element's sites, in the structure's order.", "The values with spin–orbit coupling rest on a further run, with no atom moved and the spins started along c. All the others leave it out. A small change in an actinide's spin doesn't show that the coupling matters little.", "The polarisation is averaged over about 0.1 eV.", "A partly filled 5f shell has several states in r²SCAN, and a calculation can end in one that is up to 0.1 eV per atom above the lowest, with another gap and another ranking of the magnetic orders. In our tests, r²SCAN's volumes for metals with moments on plutonium ran from 6% too small to 10% too large. An order of the 5f electrons can distort a crystal far more here than it really does: in our tests it strained a cubic one by 3.5%.", "The moments on plutonium are the spins alone, without the orbital moment, which opposes the spin and is usually as large or larger. The real moments on plutonium, and their order, may be quite different, and in many such metals they vanish.", "r²SCAN can give a metal moments that are too large, or that the real one lacks, and can choose the wrong order."], "caution": "Some of these results are doubtful; see the notes after them.", "structure": {"cell": {"a": 11.541, "b": 6.755, "c": 6.867, "beta": 124.79}, "sites": [["Na", "2a", 0, 0, 0], ["Na", "2b", 0, 0.5, 0], ["Na", "4e", 0.25, 0.25, 0], ["Pu", "2c", 0, 0, 0.5], ["Pu", "4f", 0.25, 0.25, 0.5], ["W", "2d", 0, 0.5, 0.5], ["N", "4i", 0.2207, 0, 0.6929], ["N", "4i", 0.2806, 0, 0.31], ["N", "8j", 0.0139, 0.2726, 0.3098]], "relaxed_in": "r²SCAN", "starting_structure": "a calculated one from the Alexandria database"}, "values": {"magnetic_order": "ferromagnetic", "kind_of_order_is_decided_in_this_method": false, "net_moment_μB_per_formula_unit": 10.0, "magnetisation_T": 0.53, "site_moments_μB": {"Pu1": 2.92, "Pu2": 3.36, "W": 0.11, "N1": -0.23, "N3": -0.15, "N2": -0.18}, "spin_polarisation_at_fermi_level_percent": 100, "whole_band_gap_of_the_insulating_spin_eV": 1.65, "with_spin_orbit": {"sizes_of_spin_moments_μB": {"Pu": {"from": 2.72, "to": 3.15}, "N": 0.15}, "net_spin_moment_μB_per_formula_unit": 9.57}, "without_it_on_the_same_k_points": {"sizes_of_spin_moments_μB": {"Pu": {"from": 2.92, "to": 3.35}, "N": 0.18}, "net_spin_moment_μB_per_formula_unit": 10.0}, "list_of_orders_from_another_structure_or_filling": [{"order": "spins opposed in 1/3 of the Pu–Pu pairs at 3.36 Å, 2/3 at 5.81 Å and 1/3 at 5.95 Å", "energy_meV_per_magnetic_atom": -31}, {"order": "parallel spins", "energy_meV_per_magnetic_atom": 0}, {"order": "spins opposed in none of the Pu–Pu pairs at 3.36 Å, none at 5.81 Å and all at 5.95 Å", "energy_meV_per_magnetic_atom": 2.1}, {"order": "spins opposed in 2/3 of the Pu–Pu pairs at 3.36 Å, 2/3 at 5.81 Å and 1/3 at 5.95 Å", "energy_meV_per_magnetic_atom": 30}]}, "ground_state": {"method": "r²SCAN", "program": "dft", "energy_above_hull_meV_per_atom": 53}, "notes_on_the_results": {"notes": ["By their coarse meshes of k-points, the list's energies can be several meV off.", "The crystal's relaxation began in space group R-3m with 16 atoms in the primitive cell, and didn't keep that symmetry.", "The magnetic order is undecided, since an order that lay near or below parallel spins in rougher runs has no final run on this structure. The values are for the lowest that has one.", "This is the lowest state found from seven collinear starts. The list's distances and energies, per Pu, are from rougher runs with fewer k-points, on the structure to which parallel spins first relaxed. With the two compared states relaxed and with the full k-points, the best other state lies 53 meV per Pu higher. The list leaves out further states, from +30 up.", "Parallel spins gain 114 meV per Pu by a distortion that changes the crystal's symmetry, to which an opposed order led. Much of that gain may come from another filling of the f orbitals, and not from the atoms' moves.", "Another order, which lay 2.1 meV per Pu above parallel spins in the rougher runs, has no final run on this state's structure. So their lead may be smaller.", "The list is from before parallel spins gained 114 meV per Pu, so its differences hold much of that gain, and aren't couplings of the spins.", "It is a half-metal, with its gap in the minority spin. DFT can miss strong correlation in the 5f bands of plutonium, so the real states at the Fermi level may be quite different.", "Spin–orbit coupling takes the ground state's density of states at the Fermi level from 0.13 to 0.15 per eV per atom."]}}